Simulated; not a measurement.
{"material": "amorphous SiO₂/largely crystalline HfO₂ with an oxide layer of 75% Nb and 25% La", "family": "dipole layers between amorphous silica and largely crystalline hafnia", "design": {"dopant": "Nb", "codopant": "La", "share": 25}, "added_cations_1e14_per_cm2": {"La": 1.81, "Nb": 5.44}, "method": "Learned potentials made this structure. NEP89 quenched the two films, and PET-MAD relaxed them, and then, with every mass set to 25 u, melted the middle of the stack at 5000 K, held it at 3200 K for 4.5 ps, cooled it to 1400 K in 9 ps and then to 100 K, and relaxed it. r²SCAN at 500 eV (PAW, Γ point, dipole correction) then relaxed it for up to 12 steps, towards 0.12 eV/Å. Atoms tagged 0 stayed where the potentials put them, and those tagged 2 moved as one body. The undoped stacks' and crystalline oxides' values were calculated beforehand in the DFT code, with the same PAW files. A threshold shift is the vacuum step of a blank, which is the same stack with a layer of HfO₂, less this stack's.", "check_against_measurements": "This method missed its check: for six elements, differences between mean shifts were 0.32 V off, where 0.25 was allowed and predicting no change gives 0.44. That supports a large change's direction, and not its size. The other quantities are unchecked. No measured shift was compared for Nb.", "limits": "There is no silicon channel, gate metal or fixed charge, and the layer was put at the interface by hand. The potentials have no explicit long-range electrostatics. PET-MAD's energies favour large dipoles more than r²SCAN's do, so it probably exaggerates differences between layers. The slab's free faces can set its gap. The melt's height is fixed by an assumed volume for each oxide, which the added thickness mostly repeats.", "note": "This is one small glass. Its step scatters from glass to glass by 0.6 to 1.2 V, depending on the layer, so only the mean of many is a prediction. A state's shares are as the DFT code divides it among the atoms, and another division would give other shares.", "zero_of_the_shifts": "The blank only adds HfO₂ to HfO₂, which should shift nothing, yet its vacuum step lies 0.26 ± 0.05 V from that of the stack with no layer, for an unknown cause. So the zero of these shifts is unsure by about that much, and those from the blank were mostly more negative than the measured ones. This layer's mean shift is negative from the blank and positive from the stack with no layer, so the calculation doesn't show which way it moves a threshold.", "threshold_shift_of_all_cells_V": {"mean": -0.256, "standard_error": 0.071, "cells": 127, "mean_from_the_stack_with_no_layer": 0.009}, "r2SCAN": {"vacuum_step_hafnia_less_silica_eV": -0.724, "slab_gap_eV": 3.394, "highest_filled_state_shares": {"O": 0.94, "Si": 0.0, "Hf": 0.05, "La": 0.0, "Nb": 0.0}, "lowest_empty_state_shares": {"O": 0.33, "Si": 0.03, "Hf": 0.0, "La": 0.0, "Nb": 0.64}, "threshold_shift_V": -0.242, "largest_force_left_eV_per_angstrom": 0.108, "dopants": {"La": {"effective_coordination_number": 5.98, "oxygen_bond_angstrom": 2.463, "share_of_its_oxygens_on_Si": 0.55, "share_of_its_oxygens_on_Hf": 0.27}, "Nb": {"effective_coordination_number": 4.64, "oxygen_bond_angstrom": 1.921, "share_of_its_oxygens_on_Si": 0.43, "share_of_its_oxygens_on_Hf": 0.46}}, "Si_O_Si_bridges": 40, "oxygens_on_one_Si": 16, "O_O_bonds": 0}, "HSE06_on_that_structure": {"vacuum_step_hafnia_less_silica_eV": -0.802, "slab_gap_eV": 4.51}, "structure_from_the_learned_potentials": {"cell_angstrom": [10.5, 10.5, 30.0], "elements": "O Si Si Si O O O Si O O O O O O O Si O O Si Si O O Si O O Si O O Si O Si O Si O Si O O O Si O O O O O Si Si O O O Si O O O O Si O O Si O O O O O Si O Si O Si Si Si O O O O Hf O O O Hf Hf O Hf O Hf Hf O O Hf O O O O Hf O O O O Hf Hf O O O Hf O O Hf O O O O Hf O Hf Hf O O Hf Hf Hf O O O O O O O O O Hf O O Hf Hf Hf Hf O O O O Hf O O O O O La O Nb O O O O La O O Nb Nb Nb O O O O O O O O O Nb Nb O", "tags": "00010101100101010011101101110001011110000001000010010101011110101100010112121211111222221212111212222222112122211212121121221211112122121122211111111111111111111111111111", "positions_angstrom": [[7.743, 0.365, 5.684], [9.655, 6.299, 8.303], [7.18, 1.645, 6.559], [6.524, 4.233, 11.688], [1.966, 5.513, 5.886], [2.797, 4.105, 9.806], [10.245, 7.582, 7.518], [2.157, 9.351, 10.459], [0.804, 10.228, 10.804], [6.762, 8.245, 5.49], [7.498, 1.3, 8.137], [8.279, 0.303, 12.33], [8.402, 5.485, 7.652], [6.067, 9.553, 12.524], [0.429, 5.288, 8.224], [7.428, 9.53, 11.71], [3.124, 0.401, 6.91], [3.268, 7.054, 7.648], [8.525, 1.791, 11.617], [0.636, 2.584, 12.692], [5.048, 4.03, 11.079], [9.973, 4.476, 5.932], [3.829, 5.005, 10.673], [3.074, 5.636, 11.952], [5.882, 6.712, 7.477], [8.457, 6.57, 11.166], [6.303, 4.653, 13.233], [7.194, 10.004, 10.204], [1.796, 0.036, 7.78], [5.55, 1.588, 6.36], [4.544, 6.226, 8.235], [10.477, 2.311, 16.022], [3.195, 3.532, 8.327], [9.233, 6.772, 9.777], [6.49, 1.564, 16.034], [3.804, 0.902, 13.683], [5.652, 6.194, 15.469], [1.057, 1.199, 8.675], [6.973, 10.341, 8.686], [4.412, 6.795, 5.35], [4.245, 4.676, 7.853], [9.366, 8.758, 5.498], [4.045, 2.17, 8.435], [1.114, 1.454, 13.682], [7.913, 9.271, 6.079], [8.308, 4.665, 6.255], [7.144, 5.593, 5.451], [2.264, 9.379, 8.826], [6.813, 2.468, 19.505], [2.872, 6.86, 6.071], [5.365, 10.351, 8.328], [4.492, 6.272, 9.851], [7.734, 9.245, 7.727], [1.931, 7.815, 10.949], [6.051, 6.814, 5.865], [1.093, 2.351, 11.151], [7.751, 3.126, 6.229], [2.477, 4.938, 16.085], [9.362, 1.492, 10.262], [9.311, 6.47, 14.933], [9.445, 5.864, 12.235], [1.903, 3.441, 7.315], [7.252, 5.503, 10.966], [0.908, 4.65, 6.792], [0.887, 4.09, 13.208], [2.514, 7.114, 12.286], [0.64, 10.018, 6.809], [0.274, 8.526, 6.318], [4.538, 0.976, 7.478], [0.475, 1.197, 10.186], [1.712, 7.989, 5.68], [2.976, 9.867, 17.062], [7.981, 9.259, 19.545], [2.198, 5.758, 22.829], [4.988, 6.205, 17.505], [10.171, 2.263, 22.622], [4.693, 9.309, 15.005], [2.199, 9.259, 22.832], [1.698, 1.979, 20.043], [3.57, 4.98, 20.855], [3.557, 4.328, 14.963], [9.821, 6.557, 16.903], [6.244, 0.488, 21.032], [3.665, 9.258, 24.229], [6.329, 0.515, 23.127], [7.444, 2.266, 22.83], [4.916, 5.764, 22.645], [6.329, 7.513, 23.128], [5.418, 4.104, 21.073], [4.96, 0.512, 24.602], [8.97, 4.549, 17.164], [7.775, 4.015, 24.646], [7.631, 7.163, 19.675], [4.937, 1.236, 16.458], [3.619, 0.718, 20.466], [7.442, 9.264, 22.832], [8.91, 0.901, 20.197], [3.664, 2.257, 24.229], [8.921, 2.263, 24.21], [10.214, 7.513, 24.577], [7.773, 0.516, 24.645], [10.17, 5.762, 22.622], [3.664, 5.758, 24.227], [4.916, 9.263, 22.646], [3.049, 6.262, 16.785], [5.081, 2.163, 20.557], [2.516, 7.507, 24.645], [0.532, 5.703, 18.459], [2.517, 4.008, 24.645], [4.96, 7.509, 24.602], [1.085, 0.508, 23.11], [8.496, 5.106, 19.837], [10.387, 5.462, 20.424], [1.085, 4.008, 23.107], [0.075, 3.099, 19.334], [2.516, 0.507, 24.65], [0.241, 3.567, 17.459], [8.921, 5.762, 24.209], [7.367, 4.063, 18.369], [1.432, 1.146, 18.187], [10.215, 4.01, 24.578], [6.098, 7.791, 20.9], [10.212, 0.513, 24.578], [4.96, 4.012, 24.603], [1.488, 4.165, 21.06], [4.917, 2.265, 22.646], [7.487, 1.971, 17.301], [3.623, 5.974, 19.212], [9.775, 9.548, 20.594], [9.379, 7.415, 20.653], [2.199, 2.257, 22.831], [1.993, 7.411, 18.876], [1.084, 7.509, 23.107], [8.92, 9.262, 24.21], [4.853, 9.488, 20.43], [7.444, 5.763, 22.83], [1.265, 6.993, 13.346], [3.415, 3.185, 19.872], [7.775, 7.512, 24.644], [6.329, 4.014, 23.128], [10.17, 9.263, 22.622], [0.857, 0.493, 21.051], [5.748, 10.375, 18.643], [3.436, 8.584, 19.458], [3.565, 7.974, 13.098], [9.333, 0.781, 14.861], [1.425, 6.889, 20.728], [0.03, 5.716, 13.764], [0.755, 7.984, 17.153], [0.684, 9.075, 19.294], [0.916, 5.238, 15.647], [6.539, 2.787, 14.973], [2.466, 1.517, 15.567], [3.405, 9.934, 11.313], [5.431, 8.094, 17.502], [0.579, 10.028, 17.51], [5.504, 4.472, 14.964], [7.624, 0.618, 18.946], [5.745, 4.24, 16.98], [6.322, 5.726, 18.901], [7.286, 2.801, 11.428], [0.733, 10.206, 15.666], [8.32, 7.284, 17.785], [9.298, 0.009, 17.627], [9.466, 2.472, 12.753], [7.154, 0.232, 15.443], [2.27, 3.642, 17.043], [4.747, 9.727, 16.811], [4.297, 9.775, 13.103], [8.077, 8.053, 11.745]]}, "structure_after_r2SCAN": {"cell_angstrom": [10.5, 10.5, 30.0], "elements": "O Si Si Si O O O Si O O O O O O O Si O O Si Si O O Si O O Si O O Si O Si O Si O Si O O O Si O O O O O Si Si O O O Si O O O O Si O O Si O O O O O Si O Si O Si Si Si O O O O Hf O O O Hf Hf O Hf O Hf Hf O O Hf O O O O Hf O O O O Hf Hf O O O Hf O O Hf O O O O Hf O Hf Hf O O Hf Hf Hf O O O O O O O O O Hf O O Hf Hf Hf Hf O O O O Hf O O O O O La O Nb O O O O La O O Nb Nb Nb O O O O O O O O O Nb Nb O", "tags": "00010101100101010011101101110001011110000001000010010101011110101100010112121211111222221212111212222222112122211212121121221211112122121122211111111111111111111111111111", "positions_angstrom": [[7.743, 0.365, 5.684], [9.655, 6.299, 8.303], [7.18, 1.645, 6.559], [6.56, 4.11, 11.748], [1.966, 5.513, 5.886], [2.826, 4.092, 9.815], [10.245, 7.582, 7.518], [2.169, 9.311, 10.469], [0.791, 10.155, 10.783], [6.762, 8.245, 5.49], [7.498, 1.3, 8.137], [8.358, 0.196, 12.339], [8.402, 5.485, 7.652], [6.101, 9.499, 12.449], [0.429, 5.288, 8.224], [7.488, 9.458, 11.686], [3.124, 0.401, 6.91], [3.268, 7.054, 7.648], [8.594, 1.706, 11.68], [0.726, 2.435, 12.772], [5.11, 3.996, 11.054], [9.973, 4.476, 5.932], [3.883, 4.976, 10.678], [3.137, 5.607, 11.96], [5.882, 6.712, 7.477], [8.537, 6.478, 11.234], [6.294, 4.349, 13.317], [7.262, 9.962, 10.182], [1.796, 0.036, 7.78], [5.55, 1.588, 6.36], [4.544, 6.226, 8.235], [10.639, 2.029, 16.16], [3.195, 3.532, 8.327], [9.24, 6.692, 9.799], [6.677, 1.298, 16.199], [3.917, 0.837, 13.745], [5.856, 5.829, 15.599], [1.057, 1.199, 8.675], [6.973, 10.341, 8.686], [4.412, 6.795, 5.35], [4.245, 4.676, 7.853], [9.366, 8.758, 5.498], [4.045, 2.17, 8.435], [1.197, 1.308, 13.772], [7.913, 9.271, 6.079], [8.308, 4.665, 6.255], [7.144, 5.593, 5.451], [2.264, 9.379, 8.826], [6.939, 2.101, 19.631], [2.872, 6.86, 6.071], [5.365, 10.351, 8.328], [4.522, 6.257, 9.848], [7.734, 9.245, 7.727], [1.948, 7.774, 10.968], [6.051, 6.814, 5.865], [1.183, 2.223, 11.223], [7.751, 3.126, 6.229], [2.598, 4.661, 16.186], [9.411, 1.482, 10.296], [9.412, 6.217, 15.039], [9.566, 5.819, 12.29], [1.903, 3.441, 7.315], [7.327, 5.404, 11.117], [0.908, 4.65, 6.792], [0.975, 3.957, 13.244], [2.541, 7.071, 12.307], [0.64, 10.018, 6.809], [0.274, 8.526, 6.318], [4.538, 0.976, 7.478], [0.509, 1.15, 10.206], [1.712, 7.989, 5.68], [3.186, 9.574, 17.111], [8.145, 8.892, 19.702], [2.327, 5.371, 22.964], [5.144, 5.883, 17.626], [10.3, 1.876, 22.758], [4.822, 9.197, 14.97], [2.328, 8.872, 22.967], [1.84, 1.595, 20.171], [3.695, 4.605, 20.984], [3.689, 4.023, 15.096], [9.946, 6.244, 17.009], [6.371, 0.11, 21.16], [3.793, 8.87, 24.364], [6.458, 0.127, 23.262], [7.573, 1.878, 22.965], [5.045, 5.376, 22.78], [6.458, 7.125, 23.263], [5.554, 3.733, 21.185], [5.088, 0.124, 24.737], [9.085, 4.253, 17.301], [7.903, 3.627, 24.781], [7.799, 6.822, 19.825], [5.115, 1.001, 16.592], [3.766, 0.32, 20.597], [7.57, 8.877, 22.968], [9.029, 0.534, 20.376], [3.793, 1.87, 24.364], [9.05, 1.875, 24.345], [10.342, 7.126, 24.712], [7.902, 0.128, 24.78], [10.298, 5.374, 22.757], [3.792, 5.37, 24.362], [5.045, 8.876, 22.781], [3.188, 5.954, 16.933], [5.216, 1.793, 20.686], [2.645, 7.12, 24.781], [0.656, 5.364, 18.578], [2.645, 3.62, 24.78], [5.088, 7.122, 24.738], [1.213, 0.12, 23.245], [8.647, 4.735, 19.982], [10.531, 5.127, 20.571], [1.213, 3.62, 23.243], [0.218, 2.684, 19.431], [2.645, 0.12, 24.785], [0.355, 3.282, 17.612], [9.05, 5.374, 24.345], [7.501, 3.724, 18.52], [1.622, 0.747, 18.325], [10.343, 3.622, 24.713], [6.248, 7.423, 21.027], [10.34, 0.125, 24.713], [5.088, 3.624, 24.739], [1.592, 3.786, 21.188], [5.046, 1.877, 22.782], [7.699, 1.692, 17.449], [3.788, 5.579, 19.34], [9.95, 9.177, 20.72], [9.559, 7.047, 20.802], [2.328, 1.869, 22.967], [2.154, 7.036, 18.978], [1.212, 7.121, 23.243], [9.049, 8.875, 24.345], [4.999, 9.119, 20.536], [7.572, 5.376, 22.966], [1.328, 6.907, 13.4], [3.539, 2.807, 20.014], [7.903, 7.125, 24.779], [6.458, 3.626, 23.263], [10.298, 8.875, 22.758], [0.994, 0.112, 21.176], [5.937, 10.006, 18.735], [3.639, 8.189, 19.491], [3.583, 7.954, 13.106], [9.479, 0.556, 14.979], [1.616, 6.508, 20.848], [0.148, 5.575, 13.832], [0.916, 7.652, 17.248], [0.85, 8.704, 19.409], [1.075, 5.021, 15.692], [6.8, 2.506, 15.115], [2.589, 1.267, 15.707], [3.399, 9.914, 11.328], [5.574, 7.773, 17.448], [0.74, 9.668, 17.615], [5.645, 4.121, 15.104], [7.789, 0.254, 19.086], [5.849, 3.895, 17.135], [6.498, 5.432, 19.003], [7.331, 2.684, 11.476], [0.871, 9.932, 15.77], [8.496, 6.983, 17.938], [9.466, -0.331, 17.782], [9.551, 2.343, 12.825], [7.307, -0.075, 15.65], [2.364, 3.372, 17.152], [4.949, 9.445, 16.813], [4.361, 9.723, 13.098], [8.125, 7.978, 11.75]]}, "run_times": ["melt and quench of 2 cells with the learned potential PET-MAD, 64 runs (170 atoms): 2,543 to 5,488 s each on 4 vCPUs (AMD EPYC, Intel Xeon).", "r²SCAN relaxation, 128 runs (170 atoms): 110 to 845 s each on 16 vCPUs (AMD EPYC, Intel Xeon).", "HSE06 single point, 4 runs (170 atoms): 463 to 545 s each on 16 vCPUs (AMD EPYC)."]}